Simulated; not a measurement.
{"title": "Diffusion of Os through Cu, by vacancies", "series": ["Guests in Cu, on the host's site", "Os in elemental metals, on the host's site"], "method": "Plane-wave PAW DFT in our DFT code, in a neutral periodic cell of the ideal crystal, of fixed size, at 0 K, with no zero-point energy or spin–orbit coupling. The learned potential PET-MAD-S 1.6 proposed starting structures, and gives none of the values. r²SCAN relaxed them with quicker settings: a 2×2×2 k-mesh, a smearing of 0.2 eV, coarser grids, larger cores for a host's late metals, and plane waves that fade out around 390 eV. r²SCAN's energies are single points at those structures, on a 6×6×6 mesh (interpolated from a coarser one) with that cutoff at 570 eV and a search for lower electronic and magnetic states, and are extrapolated from a smearing of 0.1 eV to none. PBEsol, RPBE and optB86b-vdW gave single points on the coarse mesh, with spin only where r²SCAN has moments and with those structures stretched to each one's own lattice, and take r²SCAN's correction for the mesh.", "search": "The potential found 3 forms and tried 24 paths between them. r²SCAN then made 4 relaxations, screened the saddles that could matter by single points, and made 2 climbing-image elastic bands, from bent starts. No saddle's vibrations were calculated. The search allows one vacancy, within 4.6 Å of the guest, and at most one host atom on a wrong site, so it leaves out clusters of vacancies. This is diffusion through the perfect lattice, while in a real film grain boundaries are often much faster.", "definitions": "The migration barrier is the highest saddle of the lowest path found on which the guest can travel without end, over the defect's lowest form. The pair has to travel as a whole, so the vacancy must also get round the guest, or leave it and come back. A binding energy is positive where the two attract. The activation energies are the highest saddle over the lone guest on its site, with and without the cost of making the vacancy, and hold at low temperature while few guests are paired. But where a vacancy costs less than the binding energy, most guests on these sites are paired in equilibrium, so the one with equilibrium vacancies counts from the pair, and equals the migration barrier. Clusters aren't allowed for. A guest that prefers another sort of site has to pay that difference too. A removed host atom joins the host. A relaxation volume is by how much the defect would swell a free crystal, and directions are on the conventional cell's three axes.", "known_errors": "Against measurements, the main method's activation energies were 7% off on average (0.23 eV, and at worst 32% too low, for Pt in Pt) for self-diffusion in 9 metals, and 6% off on average (0.22 eV, and at worst 17% too high, for Al in Zr) for 14 solutes in Ni, W, Ti and Zr. Differences between guests in one host were off by 0.28 eV, which is 74% of their mean size, and 10 of the 11 over 0.3 eV had the right sign. That misses our mark for the differences. The barrier wasn't checked apart from the other terms. In tests, a final mesh 1.6 times as dense moved 9 barriers by 0.01 eV on average (0.4% of their size, and 0.03 eV at most), and 21 vacancies' formation energies by 0.03 eV on average (1.4% of their size, and 0.13 eV at most). Cells of twice the size moved 14 barriers by 0.09 eV on average (3.0% of their size, and 0.39 eV at most), and 12 vacancies' formation energies by 0.07 eV on average (2.3% of their size, and 0.29 eV at most). VASP in our DFT code's place moved 7 barriers by 0.01 eV on average (0.3% of their size, and 0.02 eV at most), and 4 vacancies' formation energies by 0.01 eV on average (0.3% of their size, and 0.02 eV at most). The search can miss a lower path or form. Of 53 routes that a test searched again, twice as hard and with other potentials, 4 ended with a saddle or a resting form over 0.1 eV lower, and 2 with one that much higher, by up to 23% of the barrier. Binding energies are less sure in proportion. The denser mesh moved 7 of them by 0.03 eV on average (9% of their size, and 0.06 eV at most), and the larger cells moved 10 by 0.04 eV (10%, and 0.14 eV at most).", "host": {"name": "Cu", "structure": "face-centred cubic", "space_group": "Fm-3m (225)", "r²SCAN lattice constants, Å": [3.576, 3.576, 3.576], "r²SCAN bulk modulus, GPa": 162, "supercell": "108 sites, at least 10.73 Å from their images"}, "values": {"migration barrier, eV": {"r²SCAN": 1.57, "PBEsol": 1.57, "RPBE": 1.46, "optB86b-vdW": 1.46}, "vacancy's formation energy, eV": {"r²SCAN": 1.16, "PBEsol": 1.25, "RPBE": 0.96, "optB86b-vdW": 1.14}, "activation energy with equilibrium vacancies, eV": {"r²SCAN": 2.69, "PBEsol": 2.79, "RPBE": 2.39, "optB86b-vdW": 2.57}, "binding energy of the lowest pair, eV": {"r²SCAN": 0.04, "PBEsol": 0.03, "RPBE": 0.04, "optB86b-vdW": 0.03}, "activation energy at a fixed concentration of vacancies, eV": {"r²SCAN": 1.53, "PBEsol": 1.53, "RPBE": 1.43, "optB86b-vdW": 1.43}, "r²SCAN binding energy of a pair 4.38 Å apart, eV": 0.03, "the path's highest hop that moves the guest": {"in which": "the guest moves 2.43 Å", "its top over the lowest pair, eV": {"r²SCAN": 1.57, "PBEsol": 1.57, "RPBE": 1.46, "optB86b-vdW": 1.46}}, "directions": "That barrier is for travel in all three dimensions.", "agreement": "r²SCAN, PBEsol, RPBE and optB86b-vdW put the migration barrier from 1.46 to 1.57 eV, a spread of 7% of r²SCAN's value."}, "rates": {"about": "Each is log₁₀ of a rate in s⁻¹, as ν exp(−E/kT) with that functional's energy. ν is 2.4 THz, the frequency in a sine-shaped well of the limiting hop's r²SCAN height, length and mass. That leaves out the entropy and the number of equivalent hops, which can add two or more decades, and an error of 0.1 eV is 0.75 decades at 400 °C.", "one pair's passages over the highest saddle": {"100 °C": {"r²SCAN": -8.8, "PBEsol": -8.8, "RPBE": -7.4, "optB86b-vdW": -7.3}, "400 °C": {"r²SCAN": 0.7, "PBEsol": 0.7, "RPBE": 1.4, "optB86b-vdW": 1.5}, "800 °C": {"r²SCAN": 5.0, "PBEsol": 5.0, "RPBE": 5.5, "optB86b-vdW": 5.5}}, "one guest atom's, with equilibrium vacancies": {"100 °C": {"r²SCAN": -23.9, "PBEsol": -25.2, "RPBE": -19.9, "optB86b-vdW": -22.3}, "400 °C": {"r²SCAN": -7.7, "PBEsol": -8.5, "RPBE": -5.5, "optB86b-vdW": -6.8}, "800 °C": {"r²SCAN": -0.2, "PBEsol": -0.7, "RPBE": 1.2, "optB86b-vdW": 0.3}}}, "the lowest form, in r²SCAN": {"form": "The guest is on a site of Cu, 0.01 Å from its centre. Empty site: Cu (3.6 Å from the guest).", "guest's nearest atoms' distances, Å": {"Cu": [2.55, 2.55, 2.55, 2.55, 2.55, 2.55, 2.55, 2.56, 2.56, 2.56, 2.56, 2.56]}, "guest's Bader charge, e": -0.42, "guest's Bader volume, Å³": 16.8, "guest's moment, μB": 0.0, "relaxation volume, Å³": 0.2, "atoms around the guest (x y z from it, Å)": "Cu -1.78 0.00 1.82; Cu 0.00 1.78 1.82; Cu 0.00 -1.79 1.82; Cu 1.79 0.00 1.82; Cu -1.80 1.80 0.00; Cu -1.80 -1.81 0.00; Cu 1.81 1.80 0.00; Cu 1.81 -1.81 0.00; Cu 0.00 1.81 -1.81; Cu -1.81 0.00 -1.81; Cu 1.81 0.00 -1.81; Cu 0.00 -1.81 -1.81"}, "the highest saddle, in r²SCAN": {"on a hop in which": "the guest moves 2.43 Å", "guest's nearest atoms' distances, Å": {"Cu": [2.41, 2.41, 2.41, 2.41, 2.71, 2.71, 2.71, 2.71]}, "guest's Bader charge, e": -0.29, "guest's Bader volume, Å³": 19.6, "guest's moment, μB": 0.0, "relaxation volume, Å³": -0.2, "atoms around the guest (x y z from it, Å)": "Cu -0.94 2.01 0.94; Cu 0.94 2.01 -0.94; Cu -0.94 -2.01 0.94; Cu 0.94 -2.01 -0.94; Cu -2.57 0.00 0.84; Cu -0.84 0.00 2.57; Cu 0.85 0.00 -2.58; Cu 2.58 0.00 -0.85; Cu 0.88 1.77 2.62; Cu -2.62 1.77 -0.88; Cu 2.62 1.77 0.87; Cu -0.87 1.77 -2.62; Cu 0.88 -1.78 2.62; Cu -2.62 -1.78 -0.88; Cu 2.63 -1.78 0.87; Cu -0.87 -1.78 -2.63"}, "path": {"about": "Energies here are r²SCAN's with the quicker settings, over form A, which is the lowest with the final ones. These hops can be repeated without end, and each round advances the guest by 1.79 Å along [1 0 0] on average.", "forms": {"A": {"energy, eV": 0.0, "form": "The guest is on a site of Cu, 0.01 Å from its centre. Empty site: Cu (3.6 Å from the guest)."}, "B": {"energy, eV": 0.17, "form": "The guest is on a site of Cu, 0.05 Å from its centre. Empty site: Cu (2.5 Å from the guest)."}}, "hops": [{"from": "A", "to": "B", "in which": "an atom of Cu moves 2.47 Å", "top, eV": 0.84}, {"from": "B", "to": "B", "in which": "the guest moves 2.43 Å", "top, eV": 1.51}, {"from": "B", "to": "A", "in which": "an atom of Cu moves 2.47 Å", "top, eV": 0.84}]}, "run_times": ["r²SCAN relaxation of the perfect supercell, in our DFT code (108 atoms): 44 s on 16 vCPUs (AMD EPYC).", "r²SCAN single points at the full cutoff, on the fine mesh with a search for lower electronic states, and on the coarse mesh, in our DFT code, 2 runs (107 to 108 atoms): 796 to 2,371 s each on 32 vCPUs (AMD EPYC, Intel Xeon).", "single points in PBEsol, RPBE, optB86b-vdW, in our DFT code, 2 runs (107 to 108 atoms): 204 to 242 s each on 8 vCPUs (Intel Xeon).", "relaxations of a reference crystal or molecule in each functional, in our DFT code, 4 runs (1 to 2 atoms): 6 to 20 s each on 8 vCPUs (AMD EPYC).", "a search for forms and paths with the learned potential PET-MAD-S 1.6, which only proposes structures (107 atoms): 380 s on 8 vCPUs (AMD EPYC).", "a stretch of the search for the lowest path, which is many r²SCAN relaxations and elastic bands, in our DFT code (107 atoms): 38 s on one H100.", "r²SCAN single points at the full cutoff, on the fine mesh with a search for lower electronic states, and on the coarse mesh, in our DFT code, 4 runs (107 to 108 atoms): 50 to 59 s each on one H100.", "single points in PBEsol, RPBE, optB86b-vdW, in our DFT code, 2 runs (107 to 108 atoms): 11 to 20 s each on one H100.", "a search for single sites' forms with the learned potential PET-MAD-S 1.6, which only proposes structures, 2 runs (107 to 108 atoms): 60 to 131 s each on 4 vCPUs (AMD EPYC, Intel Xeon).", "r²SCAN relaxations of one site, in our DFT code, 2 runs (107 to 108 atoms): 48 to 205 s each on 8 vCPUs (AMD EPYC, AMD EPYC 9755)."]}